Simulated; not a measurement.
{"formula": "ThB4", "space_group": "P4/mbm", "property": "Seebeck coefficient against doping and temperature", "of": {"carriers": "holes"}, "method": {"name": "Boltzmann equation at a constant relaxation time, on HSE06's bands with spin–orbit coupling, as our own script fitted them to its levels and r²SCAN's", "program": "The DFT code and BoltzTraP2 26.3.1", "known_error": "In our tests on five undoped semimetals at 300 K, it had the wrong sign in two, and missed the measured coefficients by 8 to 79 μV/K, while it gave another, Fe₂VAl, a false gap of about 1 eV. In later tests with the DFT code on ScAs and WSi₂, whose bands overlap by over 1 eV, it had the right signs, and missed their small coefficients by up to 7 μV/K. Our only test on a doped crystal whose bands overlap by over 0.1 eV in r²SCAN was Cu₃SbSe₄, which is really a semiconductor, and there it missed measured coefficients by up to 370 μV/K."}, "notes": ["Each mass is that of one parabolic band with as many holes and the same conductivity or Seebeck coefficient. Those are of the holes alone, and count the undoped crystal's own among them. The Seebeck mass is null where no such band was found.", "The values without an axis are for grains of all orientations side by side.", "While one sign of carrier conducts, the coefficient depends on how the relaxation time changes with energy, and not on its length. The second set of values has scattering in proportion to the density of states, which in doped crystals missed measurements by more, nearly always falling short, and sometimes had the wrong sign. Among undoped semimetals it had the measured sign in CoSi, NbP, NbAs, TaAs and ScAs, but on r²SCAN's bands not in Fe₂VAl.", "Doping only moves the Fermi level in the static crystal's bands, which is crude at 10²¹ per cm³. Phonon drag and polarons are left out, and whether the crystal can be so doped or so heated isn't calculated."], "caution": "Some of these results are doubtful; see the notes after them.", "structure": {"cell": {"a": 7.26, "c": 4.122}, "sites": [["Th", "4g", 0.1853, 0.6853, 0], ["B", "4e", 0, 0, 0.2009], ["B", "4h", 0.4098, 0.9098, 0.5], ["B", "8j", 0.039, 0.1745, 0.5]], "relaxed_in": "r²SCAN", "starting_structure": "a measured one from the Crystallography Open Database"}, "values": {"seebeck_coefficient_microvolt_per_K": null}, "ground_state": {"method": "r²SCAN", "program": "dft", "energy_above_hull_meV_per_atom": 0, "magnetic_order": "none"}, "notes_on_the_results": {"notes": ["The interpolation misses further points by about 29 meV, which is more than our check allows. So the figures are only a guide, and aren't counted as this crystal's values.", "The bands are r²SCAN's, corrected by a fit to HSE06's own levels at 72 k-points. Near the edges the fit misses a point that is left out of it by about 12 meV, on average.", "The bands have an overlap of 2.01 eV, against an overlap of 1.59 eV in r²SCAN with spin–orbit coupling. A narrow gap or an overlap can change much with the method, and these results with it. HSE06 was made self-consistent on a thin k-mesh, which can widen a narrow gap by about 0.05 eV. HSE06 places f bands only roughly, so these results would be unreliable if the narrow f bands of Th lay near a band edge, which this calculation doesn't tell.", "Within 0.3 eV of their top, the valence bands have maxima at a point near k = (0.45, 0.45, 0.49) (4 valleys). Here k is in the reciprocal axes of the conventional cell. Valleys with a barrier of under 15 meV between them count as one.", "BoltzTraP2 interpolated the bands from 719 k-points that symmetry leaves distinct, and misses further points in and around the overlap by about 29 meV.", "If the real crystal has a gap, even HSE06 may leave it too narrow or closed, since the structure was relaxed without one, which can move the bonds that set it.", "The undoped crystal's own electrons and holes change the coefficient by 10 μV/K or more up to 10²¹ per cm³ at 300 K, up to 10²¹ at 600 K and up to 10²¹ at 900 K, and the second set's often at heavier doping and lower temperature too. Those values hang on the overlap, and on giving electrons and holes the same relaxation time.", "The undoped values hang on the overlap, and the coefficient above all on the assumption that electrons and holes have the same relaxation time. At 600 K the two sets disagree even in its sign, so the bands alone don't settle it.", "The highest power factor is sought among the dopings of 10¹⁷ to 10²¹ per cm³ that give the coefficient the carriers' own sign, and leave the Fermi level within 0.5 eV of the overlap. At 300, 600 and 900 K it is still rising at one of those limits. At 300, 600 and 900 K its coefficient is under 100 μV/K in size, so the carriers' own conduction of heat would leave a poor thermoelectric."]}, "run_times": {"this_property": ["r²SCAN+SOC single point with band energies, 11 runs (20 atoms, 224 k-points): from 12 s (bands at 7 k-points) to 67 s (bands at 125 k-points) on 16 vCPUs (AMD EPYC), summing to 7.2 min.", "Gaussian-process model of a hybrid's correction to the bands, 4 runs: 2 to 3 s each on 4 vCPUs (AMD EPYC), summing to 10 s.", "HSE06+SOC single point with band energies, 3 runs (20 atoms, 16 k-points, light settings): from 1.9 min (bands at 20 k-points) to 2.0 min (bands at 25 k-points) on 16 vCPUs (AMD EPYC), summing to 5.8 min.", "BoltzTraP2, band interpolation and Boltzmann transport (20 atoms, 14 bands, 719 irreducible k-points): 38 s on 4 vCPUs (AMD EPYC).", "BoltzTraP2, band interpolation and search for valleys (20 atoms, 14 bands, 719 irreducible k-points): 29 s on 4 vCPUs (AMD EPYC).", "Together these used 3.5 vCPU-hours."]}}